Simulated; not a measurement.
{"formula": "La2CeBr6", "space_group": "C2/m", "property": "band gap", "method": {"name": "HSE06, without phonons or spin–orbit coupling", "program": "dft", "known_error": "In our tests HSE06 left no gap in two magnets that are measured to have one of about 1 eV or more."}, "notes": ["The calculation keeps the crystal's symmetry, so it could miss a gap that needs orbitals or charges to order, or atoms to pair.", "The remaining notes are on the crystal's structure and ground state.", "r²SCAN leaves the 4f electron of trivalent Ce at the Fermi level, which can make an insulator a metal. A partly filled 4f shell has several states in r²SCAN, and a calculation can end in one that is up to 0.1 eV per atom above the lowest.", "r²SCAN+rVV10 can choose the wrong magnetic order, or give one to a crystal that really has none."], "caution": "Some of these results are doubtful; see the notes after them.", "values": {"band_gap_eV": 0.0}, "structure": {"cell": {"a": 15.567, "b": 4.034, "c": 9.925, "beta": 107.06}, "sites": [["La", "4i", 0.3496, 0, 0.6999], ["Ce", "2a", 0, 0, 0], ["Br", "4i", 0.0101, 0, 0.3172], ["Br", "4i", 0.3046, 0, 0.3729], ["Br", "4i", 0.3523, 0, 1.0009]], "relaxed_in": "r²SCAN+rVV10", "starting_structure": "a calculated one from the Alexandria database"}, "ground_state": {"method": "r²SCAN+rVV10", "program": "dft", "energy_above_hull_meV_per_atom": 81, "band_gap_eV": 0.11, "magnetic_order": "ferromagnetic", "kind_of_order_is_decided_in_this_method": false}, "notes_on_the_results": {"notes": ["HSE06 closes the semilocal gap, though in our runs on magnetic salts it nearly always widened so narrow a gap, so its electrons may have settled in another state.", "Neither spin has a gap at the Fermi level in HSE06.", "The remaining notes are on the crystal's structure and ground state.", "The magnetic order is undecided, since the lowest states are too close to rank with confidence.", "The magnetic order is in doubt, since the runs that ranked the orders may have filled the orbitals differently."]}, "run_times": {"this_property": ["HSE06 single point with band energies (9 atoms, 25 k-points, bands at 6 k-points, spin-polarised): 13 min on 16 vCPUs (Intel Xeon).", "PBEsol+U single point, 2 runs (9 atoms, 10 k-points, spin-polarised): 18 s to 2.2 min each on 4 vCPUs (Intel Xeon).", "PBEsol+U search for the lowest filling of the orbitals (9 atoms, 10 k-points, spin-polarised, light settings): 27 s on 4 vCPUs (Intel Xeon).", "HSE06 single point with band energies, with its SCF unconverged, 2 runs (9 atoms, 25 k-points, bands at 6 k-points, spin-polarised): 2.1 to 5.0 min each on 16 vCPUs (Intel Xeon).", "Together these used 5.5 vCPU-hours."]}}